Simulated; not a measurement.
{"formula": "Cr3O8", "space_group": "C2/m", "property": "phonon spectrum", "method": {"name": "harmonic phonons by finite displacements in r²SCAN+U+rVV10", "program": "Our DFT code for the forces and phonopy 4.13 for the interpolation, with our own scripts for the force constants and sums", "known_error": "In our tests of r²SCAN, 11 of 136 crystals with a measured structure had an imaginary mode, and in 7 crystals whose lowest mode was at 20i to 73i cm⁻¹, VASP's lay within 9 cm⁻¹ of it."}, "notes": ["Its magnetic state has less symmetry than its space group, as has any distortion that comes with it, which can split modes, and where it makes two kinds of one named point, the softer is listed.", "The LO–TO splitting is from Born charges and ε∞ found by perturbation theory in our DFT code with PBEsol+U, on the crystal as relaxed in PBEsol+U, with a U of 2.8 eV on Cr, so the longitudinal modes and the highest frequency are less sure than the rest.", "The optical frequencies at Γ are without the shift of the longitudinal modes.", "The zone's boundary is listed only where a wave doubles the cell.", "A negative frequency is an imaginary one.", "Wavevectors q are in the reciprocal axes of the conventional cell.", "The remaining notes are on the crystal's structure and ground state.", "r²SCAN+U+rVV10 can choose the wrong magnetic order, or give one to a crystal that really has none."], "caution": "Some of these results are doubtful; see the notes after them.", "structure": {"cell": {"a": 8.709, "b": 5.363, "c": 5.848, "beta": 89.1}, "sites": [["Cr", "2a", 0, 0, 0], ["Cr", "4i", 0.3539, 0, 0.259], ["O", "4i", 0.2157, 0, 0.0717], ["O", "4i", 0.2902, 0, 0.5103], ["O", "8j", 0.035, 0.2451, 0.7798]], "relaxed_in": "r²SCAN+U+rVV10 (U = 1 eV on Cr)", "starting_structure": "a calculated one from the Materials Project"}, "values": {"has_imaginary_modes": true, "most_imaginary_frequency_cm-1": -24, "most_imaginary_at": "q = (0, 1/2, 0)", "highest_frequency_cm-1": 1085, "optical_frequencies_at_gamma_cm-1": [84, 116, 143, 160, 181, 197, 211, 232, 258, 271, 288, 338, 365, 369, 392, 397, 399, 410, 416, 461, 468, 472, 657, 706, 792, 869, 904, 953, 1051, 1065], "highest_longitudinal_frequency_at_gamma_cm-1": 1082, "frequencies_at_zone_boundary_cm-1": {"q = (1/2, 1/2, 0)": [40, 97, 101, 106, 137, 157, 185, 193, 217, 238, 258, 270, 287, 298, 315, 327, 354, 365, 388, 396, 408, 436, 446, 488, 503, 751, 793, 806, 899, 922, 982, 1055, 1057], "q = (1, 0, 1/2)": [43, 57, 75, 100, 139, 190, 193, 203, 220, 229, 240, 259, 271, 281, 325, 325, 361, 362, 362, 409, 423, 439, 462, 476, 477, 673, 717, 813, 906, 916, 994, 1053, 1069], "q = (1, 0, 0)": [46, 80, 97, 112, 128, 167, 193, 194, 226, 229, 242, 260, 274, 285, 318, 329, 359, 362, 371, 401, 421, 446, 458, 473, 484, 674, 718, 839, 898, 911, 1000, 1053, 1065], "q = (0, 0, 1/2)": [50, 63, 66, 92, 132, 138, 154, 160, 194, 199, 213, 282, 283, 286, 333, 377, 383, 392, 393, 398, 407, 411, 462, 464, 509, 655, 707, 802, 866, 939, 954, 1068, 1085], "q = (1/2, 1/2, 1/2)": [50, 95, 108, 112, 147, 151, 184, 185, 223, 250, 252, 261, 289, 303, 311, 328, 359, 370, 384, 397, 409, 445, 451, 482, 484, 751, 790, 805, 894, 908, 981, 1059, 1064]}, "dispersion_cm-1": {"(ζ, 0, 0)": {"ζ = 0": [0, 0, 0, 84, 116, 143, 161, 181, 197, 212, 232, 258, 288, 293, 348, 369, 376, 392, 397, 399, 416, 441, 461, 468, 498, 657, 706, 859, 869, 953, 993, 1054, 1066], "ζ = 1/3*": [-20, 32, 49, 86, 127, 150, 165, 184, 197, 221, 237, 259, 263, 309, 342, 358, 361, 392, 393, 404, 413, 438, 464, 467, 498, 662, 709, 847, 885, 937, 1000, 1054, 1065], "ζ = 1/2*": [11, 51, 70, 88, 130, 158, 171, 194, 198, 226, 242, 250, 265, 315, 328, 347, 355, 386, 387, 409, 410, 439, 464, 468, 496, 666, 712, 842, 892, 926, 1002, 1054, 1065], "ζ = 1": [46, 80, 97, 112, 128, 167, 193, 194, 226, 229, 242, 260, 274, 285, 318, 329, 359, 362, 371, 401, 421, 446, 458, 473, 484, 674, 718, 839, 898, 911, 1000, 1053, 1065]}, "(0, ζ, 0)": {"ζ = 0": [0, 0, 0, 84, 116, 143, 160, 181, 200, 220, 258, 271, 288, 324, 338, 365, 384, 392, 397, 399, 410, 416, 468, 472, 538, 657, 791, 869, 904, 927, 953, 1051, 1066], "ζ = 1/2": [-24, 96, 110, 124, 146, 154, 167, 184, 219, 242, 255, 277, 287, 305, 307, 340, 362, 371, 378, 393, 416, 423, 441, 488, 512, 751, 790, 811, 903, 915, 983, 1055, 1057], "ζ = 1": [46, 80, 97, 112, 128, 167, 193, 194, 226, 229, 242, 260, 274, 285, 318, 329, 359, 362, 371, 401, 421, 446, 458, 473, 484, 674, 718, 839, 898, 911, 1000, 1053, 1065]}, "(0, 0, ζ)": {"ζ = 0": [0, 0, 0, 84, 116, 143, 160, 181, 198, 211, 231, 258, 279, 288, 345, 367, 370, 392, 397, 399, 410, 416, 461, 468, 499, 657, 706, 801, 869, 929, 953, 1066, 1082], "ζ = 1/4*": [29, 41, 44, 89, 127, 143, 154, 172, 194, 210, 217, 272, 277, 289, 339, 371, 375, 395, 396, 398, 408, 413, 461, 466, 504, 656, 707, 801, 868, 934, 954, 1067, 1084], "ζ = 1/2": [50, 63, 66, 92, 132, 138, 154, 160, 194, 199, 213, 282, 283, 286, 333, 377, 383, 392, 393, 398, 407, 411, 462, 464, 509, 655, 707, 802, 866, 939, 954, 1068, 1085]}}, "density_of_states": {"bin_width_cm-1": 100, "percent_of_modes": [7, 16, 16, 19, 15, 1, 1, 5, 5, 7, 6], "percent_imaginary": 0.8}, "mean_frequency_cm-1": null, "zero_point_energy_meV_per_atom": null, "vibrational_entropy_J_per_K_mol_atoms": null, "isochoric_heat_capacity_J_per_K_mol_atoms": null}, "ground_state": {"method": "r²SCAN+U+rVV10", "program": "our DFT code", "energy_above_hull_meV_per_atom": 99, "magnetic_order": "antiferromagnetic"}, "notes_on_the_results": {"notes": ["The force constants are from frozen waves at 8 distinct wavevectors, on a superlattice that is at least 10 Å across. One more wave was calculated, where the interpolation was imaginary.", "There are imaginary modes at 1 of the 9 wavevectors that were calculated. The lowest calculated mode is 24i cm⁻¹ at q = (0, 1/2, 0). It has 60% of its kinetic energy on Cr and 40% on O. Cr moves furthest. So the crystal would probably distort at 0 K, unless zero-point motion prevents it. Heat can make such a structure stable, which harmonic phonons can't show. The interpolation between the waves goes down to 49i cm⁻¹, which may be its own error.", "At q = (0, 1/2, 0) it gave 46i, and a frozen wave 24i.", "The sums over the modes don't count as values, since they need every mode to be real. With every imaginary mode, which is 0.8% of all, taken as a real one of the same size, the sums over the zone give a mean frequency of 429 cm⁻¹, a zero-point energy of 79.9 meV per atom, and at 298 K an entropy of 18.6 and a heat capacity of 17.5 J/(K·mol of atoms). The lowest gap in the spectrum runs from 538 to 655 cm⁻¹.", "The forces are those of its calculated antiferromagnetic order at 0 K.", "The dispersion's lines are in the reciprocal axes of the conventional cell, and run from Γ up to the wave that doubles the primitive cell. A point with * is interpolated, which is least sure for the lowest branches, and can make a real mode imaginary. At ζ = 0 the longitudinal modes have their shift for that direction. A mode with * that lies below the lowest calculated one may be the interpolation's own error. The moments make some equivalent directions unlike. Each line is only one of those, and its indices don't say which. Here the interpolation may well make the lowest modes too soft.", "The remaining notes are on the crystal's structure and ground state.", "The crystal's relaxation moved far from the starting structure.", "Another structure of this formula, one from Alexandria in space group Pnnm, lies 7 meV per atom below the crystal.", "In its magnetic order, a distortion shifts atoms by up to 0.01 Å, which is averaged out in the structure that is given.", "In our tests on oxides of tetravalent or pentavalent Cr, so narrow a gap in r²SCAN with a U was typically a quarter of HSE06's. So it may be several times too narrow, though the only one that we could set against measurement was too wide."]}, "run_times": {"this_property": ["Our DFT code, r²SCAN+U+rVV10 single point, 181 runs (spin-polarised): from 24 s (22 atoms, 192 k-points) to 8.3 min (88 atoms, 48 k-points) on 16 vCPUs, summing to 4.6 h.", "Our DFT code, PBEsol+U single point, 3 runs (22 atoms, spin-polarised): from 14 s (36 k-points) to 94 s (128 k-points) on 4 vCPUs (Intel Xeon), summing to 2.2 min.", "Our DFT code, PBEsol+U single point, 2 runs (22 atoms, 16 k-points, spin-polarised, light settings): 3 to 4 s each on one H100 GPU.", "Our DFT code, PBEsol+U search for the lowest filling of the orbitals (22 atoms, 12 k-points, spin-polarised, light settings): 64 s on 4 vCPUs (Intel Xeon 6975P-C).", "Our DFT code, PBEsol+U search for the lowest filling of the orbitals (22 atoms, 12 k-points, spin-polarised, light settings): 3 s on 16 vCPUs (AMD EPYC).", "Our DFT code, PBEsol+U relaxation, 3 runs (22 atoms, spin-polarised): from 12 s (72 k-points, 2 steps) to 38 s (72 k-points, 16 steps) on 16 vCPUs (AMD EPYC), summing to 68 s.", "Our DFT code, PBEsol+U single point with band energies (22 atoms, 120 k-points, bands at 215 k-points, spin-polarised): 4 s on one H100 GPU.", "Our DFT code, PBEsol+U single point with band energies (22 atoms, 120 k-points, bands at 53 k-points, spin-polarised): 21 s on 16 vCPUs (Intel Xeon).", "Our DFT code, PBEsol+U DFPT permittivity and Born charges with their ground state (22 atoms, 120 k-points, 240-point k-mesh for the field's response in a reduced basis, spin-polarised): 6.0 min on 32 vCPUs (Intel Xeon).", "phonopy, phonon spectrum and thermal properties from given force constants (11 atoms): 5 s on 4 vCPUs (AMD EPYC).", "phonopy, phonon density of states from given force constants (11 atoms): 3 s on 4 vCPUs (AMD EPYC).", "phonopy, phonon dispersion from given force constants (11 atoms): 1 s on 4 vCPUs (AMD EPYC).", "Together these used 78 vCPU-hours and 10 s of an H100."]}}